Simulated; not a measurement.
{"formula": "Ni5As", "space_group": "C2/m", "property": "Bader charges", "method": {"name": "r²SCAN, with Bader's analysis of the density", "program": "our DFT code", "known_error": "In our tests on over 100 crystals, our DFT code's and VASP's mean charges of an element differed by 0.01 e in the median, and by about 0.3 e at most, in perchlorates, where our DFT code's match a calculation with all the electrons."}, "notes": ["A Bader charge is not an oxidation state: in a salt it's usually smaller, and in an alloy it also counts how the atoms share the space.", "Our own script averages the atoms' charges, and gives any maximum of the density on a bond between two like atoms of a non-metal or metalloid to those atoms.", "Electrons between the atoms, as in an electride, count as an atom's unless the density has a maximum there."], "caution": "The crystal's structure or ground state is in some doubt; see the notes after the results.", "structure": {"cell": {"a": 7.797, "b": 3.571, "c": 4.977, "beta": 108.48}, "sites": [["Ni", "2a", 0, 0, 0], ["Ni", "4i", 0.3286, 0, 0.6704], ["Ni", "4i", 0.3367, 0, 0.1646], ["As", "2c", 0, 0, 0.5]], "relaxed_in": "r²SCAN", "starting_structure": "a calculated one from the Alexandria database"}, "values": {"mean_charges_e": {"Ni": 0.03, "As": -0.17}, "mean_basin_volumes_Å3": {"Ni": 10.4, "As": 13.8}}, "ground_state": {"method": "r²SCAN", "program": "our DFT code", "energy_above_hull_meV_per_atom": 64, "magnetic_order": "ferromagnetic", "kind_of_order_is_decided_in_this_method": false}, "notes_on_the_results": {"notes": ["The remaining notes are on the crystal's structure and ground state.", "The magnetic order is undecided, since the lowest states are too close to rank with confidence. DFT often gives a metal weak moments that the real one lacks, so this one's may not be real."]}, "run_times": {"this_property": ["Our DFT code, r²SCAN single point with Bader charges (6 atoms, 1,568 k-points, spin-polarised): 55 s on 16 vCPUs (Intel Xeon)."]}}